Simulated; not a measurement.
{"material": "amorphous SiO₂/largely crystalline HfO₂ with an oxide layer of 75% Ce and 25% Gd", "family": "dipole layers between amorphous silica and largely crystalline hafnia", "design": {"dopant": "Ce", "codopant": "Gd", "share": 25}, "added_cations_1e14_per_cm2": {"Ce": 5.44, "Gd": 1.81}, "method": "Learned potentials made this structure. NEP89 quenched the two films, and PET-MAD relaxed them, and then, with every mass set to 25 u, melted the middle of the stack at 5000 K, held it at 3200 K for 4.5 ps, cooled it to 1400 K in 9 ps and then to 100 K, and relaxed it. r²SCAN in VASP at 420 eV (PAW, Γ point, dipole correction) then relaxed it for up to 12 steps, towards 0.12 eV/Å. Atoms tagged 0 stayed where the potentials put them, and those tagged 2 moved as one body. A threshold shift is the vacuum step of a blank, which is the same stack with a layer of HfO₂, less this stack's. The learned potential is poor for open 4f shells, so it melted Y in place of Gd, and only the DFT relaxation tells the two apart. There Gd is trivalent, with its 4f electrons held in the core, so their levels are left out of the gap. Our DFT code has no PAW file of Eu, Gd or Yb with 4f in the core, so VASP calculated these cells. The undoped ones are our DFT code's.", "check_against_measurements": {"summary": "This method missed its check against measured shifts twice. At first, against the stack with no layer, only three of La, Al, Y, Mg and Sc had the right sign, where four were asked. The blank was brought in after that, and Ti, Ta, Sr and three lanthanides were tried, the last with Y standing in for them in the melt. Differences between layers were then 0.32 V off (root mean square), where 0.25 was allowed and predicting no change gives 0.44. Against the blank, ten of the 11 shifts were too negative, and two of the three measured as positive weren't reproduced. The most negative shift was about twice the largest reported for it, and for the four new elements with negative measured shifts, differences were no better than predicting none. So the check supports a large change's direction, and not its size. Most measured doses are unknown, and two values are inferred from abstracts. The other elements, and the gap, thickness and energy, are unchecked.", "properties": {"threshold shift": {"bar": "missed, with differences between layers 0.32 V off, where 0.25 was allowed and predicting no change gives 0.44, and two of three measured positive shifts not reproduced", "least_change_taken_as_resolved": "0.75 V"}}}, "limits": "There is no silicon channel, gate metal or fixed charge, and the layer was put at the interface by hand. The potentials have no explicit long-range electrostatics. PET-MAD's energies favour large dipoles more than r²SCAN's do, so it probably exaggerates differences between layers. The slab's free faces can set its gap. The melt's height is fixed by an assumed volume for each oxide, which the added thickness mostly repeats.", "zero_of_the_shifts": "The blank only adds HfO₂ to HfO₂, which should shift nothing, yet its vacuum step lies 0.26 ± 0.05 V from that of the stack with no layer, for an unknown cause. So the zero of these shifts is unsure by about that much, and those from the blank were mostly more negative than the measured ones.", "cells": 121, "threshold_shift_V": {"mean": -0.508, "standard_error": 0.065}, "added_thickness_angstrom": {"mean": 2.91, "standard_error": 0.024}, "slab_gap_r2SCAN_plus_HSE06_opening_eV": {"mean": 2.66, "standard_error": 0.066}, "energy_per_cation_from_crystalline_oxide_eV": {"mean": 0.332, "standard_error": 0.032}, "single_cells_shifts_V": [-0.28, -1.62, -0.07, -0.78, -1.63, 0.55, -0.63, 0.18, -1.28, -1.71, 0.06, -1.46, -1.49, -0.42, -0.33, -0.85, -0.76, 0.72, 0.41, -0.59, 0.6, -0.08, -0.46, 0.12, -2.01, 0.02, -0.44, 0.03, -0.32, -0.95, -2.52, -0.04, -0.16, -0.65, -1.11, -1.0, -0.74, 0.25, -0.05, -0.41, -0.32, 0.4, 0.79, -0.18, 0.3, 0.13, -0.64, -0.08, 0.25, 0.63, -0.67, -0.84, -0.08, 0.44, -1.04, -1.05, -0.56, -0.64, -0.1, -1.38, -1.03, -0.72, -1.1, -0.41, -0.45, -0.25, 0.37, 1.01, -0.9, -0.12, -1.85, -0.6, -0.5, -0.57, -2.16, -0.53, 0.6, -1.35, -0.85, -1.65, -0.8, -0.33, -0.46, -1.42, -1.64, -1.12, -1.17, -0.45, -0.45, -0.55, -0.25, -0.8, 0.33, -0.89, -0.71, -0.74, -0.51, 0.21, 0.47, -0.02, -0.01, 1.2, -0.48, -1.82, -1.64, -1.34, -0.67, 0.45, -0.35, -1.39, -1.0, -0.4, -0.56, -0.73, -0.69, 0.15, -0.41, -0.17, -0.74, 1.03, -1.05], "report": "Means over 121 cells, each ± its standard error. Learned potentials melted, quenched and relaxed them, and r²SCAN relaxed their middles further.\nLeft out: 6 because the gap was under 0.2 eV; 1 because the run crashed or passed its time limit.\nThreshold shift from the blank: −0.51 ± 0.06 V. Single cells scatter by 0.71 V, with quartiles of −0.90, −0.50 and −0.05 V.\nThat is a dipole of −0.19 ± 0.02 D for each added cation, counted positive where the hafnia's side is positive.\nFrom the stack with no layer, the shift would be −0.23 ± 0.07 V. The check against measurements didn't settle which zero is better.\nFormal ionic charges on the same atoms, with no electronic screening, would give −2.37 ± 0.35 V from the blank.\nNo measured shift was compared for Ce.\nMeasured with Gd alone, in other stacks: about −0.35 V from a cap of unknown dose, though +0.11 V without the gate's silicon overlayer (Caraveo-Frescas et al., Applied Physics Letters, 2012).\nCe: effective coordination number 5.0, with Ce–O bonds of 2.23 Å. Of its oxygens, 39% also bind Si and 57% Hf. Its depths have a standard deviation of 2.2 Å.\nGd: effective coordination number 5.4, with Gd–O bonds of 2.29 Å. Of its oxygens, 44% also bind Si and 52% Hf. Its depths have a standard deviation of 1.8 Å.\nAgainst the stack with no layer, Si–O–Si bridges change by −3.0 ± 0.2 a cell, and oxygens on just one Si by +6.2 ± 0.4. Against the blank, whose HfO₂ itself opens about two bridges, they change by −1.0 ± 0.2 and +2.1 ± 0.4.\nThickness added to the stack with no layer: +2.91 ± 0.02 Å. The melt was held 2.94 Å taller, by an assumed 40.5 Å³ for each added cation with its oxygen, so this thickness mostly repeats an input.\nGap of the whole slab: 2.66 ± 0.07 eV, against 5.10 in the blank. It is r²SCAN's mean of 1.20 eV, plus the 1.46 eV that HSE06 adds in 4 of the cells.\nIn r²SCAN the highest filled state lies 91% on O, with 37% in the two unmelted outer layers. In r²SCAN the lowest empty state lies 99% on Ce, with 0% in the two unmelted outer layers. A state's shares are of its weight inside VASP's PAW spheres, and another division would give other shares.\nEnergy to take in a cation from CeO₂ (space group 225, relaxed in r²SCAN in VASP) and Gd₂O₃ (space group 206, relaxed in r²SCAN in VASP): +0.33 ± 0.03 eV. It includes what the fast quench leaves in the glass.\nThe learned potential is poor for open 4f shells, so it melted Y in place of Gd, and only the DFT relaxation tells the two apart. The undoped ones are our DFT code's.\nr²SCAN's root mean square force on the melted atoms was 0.30 eV/Å before it relaxed them. The largest force left in a cell has a median of 0.21 eV/Å, and is at most 1.74.", "run_times": ["melt and quench of 2 cells with the learned potential PET-MAD, 64 runs (167 atoms): 2,707 to 6,148 s each on 4 vCPUs (AMD EPYC, Intel Xeon).", "r²SCAN relaxation in VASP, 127 runs (167 atoms): 1,610 to 22,745 s each on 16 vCPUs (AMD EPYC, Intel Xeon).", "HSE06 single point in VASP, 4 runs (167 atoms): 1,684 to 2,945 s each on 16 vCPUs (AMD EPYC, Intel Xeon).", "r²SCAN relaxation in VASP, with no result as it passed its time limit: 24,004 s on 16 vCPUs (Intel Xeon)."]}